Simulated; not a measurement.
{"formula": "Eu(SH)Br", "space_group": "P6_3mc", "property": "magnetic ground state among collinear orders", "method": {"name": "r²SCAN+rVV10", "program": "dft", "known_error": "On compounds whose moments are Eu's in our tests, it told rightly whether a magnet has a net moment or is an antiferromagnet in 40 of 65, gave a net moment to 25 of the 51 antiferromagnets, and gave moments to all 6 that have no magnetic order. Its competing phases and elements may have used any of our builds. Put on one zero, their energies agreed within 0.13 meV per atom in nine of ten, but about one magnetic run in fifty ended in another state."}, "notes": ["The moments are spins alone, and a site's is that within a sphere whose radius is about 0.4 of its atom's shortest bond.", "r²SCAN can make the volume of a compound of divalent Eu 5% too small.", "r²SCAN puts europium's filled 4f states too high, so the real gap may be much wider than r²SCAN's."], "caution": "Some of these results are doubtful; see the notes after them.", "values": {"magnetic_order": "ferromagnetic", "kind_of_order_is_decided_in_this_method": false, "net_moment_μB_per_formula_unit": 7.0, "magnetisation_T": 0.79, "site_moments_μB": {"Eu": 6.85}, "list_of_orders": [{"order": "parallel spins", "energy_meV_per_magnetic_atom": 0}, {"order": "spins opposed in none of the Eu–Eu pairs at 4.57 Å and half at 6.29 Å", "energy_meV_per_magnetic_atom": 0.4}, {"order": "spins opposed in none of the Eu–Eu pairs at 4.57 Å and all at 6.29 Å", "energy_meV_per_magnetic_atom": 0.7}, {"order": "spins opposed in 2/3 of the Eu–Eu pairs at 4.57 Å and 1/3 at 6.29 Å", "energy_meV_per_magnetic_atom": 4.2}]}, "structure": {"cell": {"a": 4.569, "c": 11.417}, "sites": [["Eu", "2b", "1/3", "2/3", 0], ["H", "2a", 0, 0, 0.2201], ["S", "2a", 0, 0, 0.1025], ["Br", "2b", "1/3", "2/3", 0.3534]], "relaxed_in": "r²SCAN+rVV10", "starting_structure": "a calculated one, made by putting other elements into a structure from the Materials Project or the Crystallography Open Database and relaxing it with the learned potential PET-OMat"}, "ground_state": {"method": "r²SCAN+rVV10", "program": "dft", "energy_above_hull_meV_per_atom": 76}, "notes_on_the_results": {"notes": ["By their coarse meshes of k-points, the list's energies can be several meV off.", "The magnetic order is undecided, since the lowest states are too close to rank with confidence. One of them has opposed spins and no net moment, and the values are for another.", "This is the lowest state found from 11 collinear starts. The list's distances and energies, per Eu, are from rougher runs with fewer k-points, on the structure relaxed from parallel spins. With the full k-points, and relaxed only where that promised a gain, the best other state lies 0.4 meV per Eu higher. The gap depends on the order: in r²SCAN+rVV10 and on the same k-points, another state, with opposed spins and no net moment, has a gap that is 0.10 eV wider. The list leaves out further states, from +4.3 up."]}}